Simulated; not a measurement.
{"formula": "WNi6Pt5", "space_group": "Immm", "property": "orbital make-up of the electronic states", "method": {"name": "r²SCAN, with Löwdin's projections of the states", "program": "our DFT code", "known_error": "In our tests on 61 crystals, our DFT code and VASP agreed within 0.05 eV on a centre and 1 point on a share nine times in ten, but another choice of orbitals often changes a share by 10 to 60% of itself, and typically moves a centre by 0.1 eV, or by 0.3 for an early metal's d and 0.7 for a metal's p."}, "notes": ["Our DFT code projects the states on free atoms' orbitals, made orthogonal by Löwdin's method, and our own script averages over energy, so counts and shares are approximate.", "A shell's centre is the mean energy of the middle 80% of its filled states, over all its element's atoms, and its marks are the means around their 10% and 90% points. Its count includes its share of the bonds, so a formally empty shell has one too.", "Energies are from the Fermi level, and states are counted down to −12 eV, or −17 for W 5d. A shell may have gaps between its marks, so its centre is a mean and needn't be a level. Weight in a distant band can pull a mark far out, and the centre too.", "Densities of states are of both spins, and are converged to about 5%, except beside narrow peaks and in dips. Those at the Fermi level are averaged over about 0.1 eV, so beside a steep edge they take in its tail.", "The rest of the states lies in shells that aren't named, such as most elements' outer s, or in no orbital, as between the atoms. Most metals' empty p shells aren't projected on, so their neighbours' counts and shares take in part of that weight.", "These states are calculated without spin–orbit coupling, which would split Pt 5d and W 5d."], "caution": "The crystal's structure or ground state is in some doubt; see the notes after the results.", "structure": {"cell": {"a": 3.809, "b": 7.131, "c": 11.457}, "sites": [["W", "2a", 0, 0, 0], ["Ni", "4h", 0, 0.2526, 0.5], ["Ni", "8l", 0, 0.248, 0.1648], ["Pt", "2d", 0.5, 0, 0.5], ["Pt", "4i", 0, 0, 0.3347], ["Pt", "4j", 0.5, 0, 0.1614]], "relaxed_in": "r²SCAN", "starting_structure": "a calculated one from the Alexandria database"}, "values": {"filled_shells": {"W 5d": {"electrons_per_atom": 4.9, "centre_eV": -3.68, "lower_mark_eV": -6.2, "upper_mark_eV": -0.9}, "Ni 3d": {"electrons_per_atom": 8.8, "centre_eV": -1.89, "lower_mark_eV": -4.2, "upper_mark_eV": -0.5}, "Pt 5d": {"electrons_per_atom": 9.0, "centre_eV": -3.83, "lower_mark_eV": -6.0, "upper_mark_eV": -0.9}}, "states_at_the_fermi_level_per_eV_per_atom": 0.88, "mean_states_per_eV_per_atom_in_ranges_from_the_fermi_level": {"−1.5 to 0 eV": 1.67, "−0.3 to 0 eV": 1.14, "0 to 0.3 eV": 0.78, "0 to 1.5 eV": 0.69}, "shares_at_the_fermi_level_percent": {"Ni 3d": 54, "Pt 5d": 30, "W 5d": 6, "the rest": 10}, "states_at_the_fermi_level_per_eV_per_atom_of_its_element": {"W 5d": 0.64, "Ni 3d": 0.95, "Pt 5d": 0.63}}, "ground_state": {"method": "r²SCAN", "program": "our DFT code", "energy_above_hull_meV_per_atom": 48, "magnetic_order": "ferromagnetic"}, "notes_on_the_results": {"notes": ["Within 1.5 eV of the Fermi level the density of states, per eV and atom and averaged over about 0.1 eV, is highest (2.08) at the lower end of that range. Within 1.5 eV of the Fermi level it is lowest (0.53) at the upper end of that range.", "The remaining notes are on the crystal's structure and ground state.", "DFT often gives a metal weak moments that the real one lacks, so this one's may not be real."]}, "run_times": {"this_property": ["Our DFT code, r²SCAN single point with density of states (12 atoms, 11×11×11 k-mesh, 20×20×20 k-mesh for the density of states, spin-polarised): 7.5 min on 16 vCPUs (Intel Xeon)."]}}